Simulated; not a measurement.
{"formula": "SrMn(SO4)2", "space_group": "R-3", "property": "surface energy and band edges", "of": {"face": "(1 0 -1 1)", "termination": "O, with half a plane of Mn at 0.08 Å and O at 0.83 Å beneath it as cut"}, "method": {"name": "r²SCAN+U (U = 1.7 eV on Mn) on a slab, with HSE06 for the band edges that are marked so", "program": "dft", "known_error": "Magnets with a gap are untested, and on ten faces of other crystals ionisation energies were on average 0.8 eV too low in r²SCAN and 0.4 eV off in HSE06, and up to 1.7 and 1.1 too low. No slab in those tests had a U."}, "notes": ["The slab was started in the crystal's magnetic order, and no other was tried at the face.", "The band edges are the crystal's own, and leave out the face's states in the gap.", "The moments are sizes, for each element's outermost atoms, however deep those lie. Each is within a sphere whose radius is about 0.4 of its atom's shortest bond, so a change in that bond at the face changes the value by that alone.", "The cut isn't flat, but goes round some atoms.", "The cut breaks 11.3 Sr–O (2.82 to 2.83 Å) and 8.5 Mn–O (2.19 Å) bonds per nm², for the two new faces together.", "With a U, the d or f electrons at a face may have several states, and no other was sought.", "The slab is bare and stoichiometric. A learned potential (PET-OMat) chose its cut and starting positions, from which r²SCAN+U relaxed it, with its middle held. A reconstruction may have been missed.", "The remaining notes are on the crystal's structure and ground state.", "In our tests on oxides of divalent Mn or Ni, the gap in r²SCAN with a U was mostly too narrow, by up to 1.8 eV.", "r²SCAN+U can choose the wrong magnetic order, or give one to a crystal that really has none."], "caution": "Some of these results are doubtful; see the notes after them.", "values": {"surface_energy_J_per_m2": 0.51, "ionisation_energy_eV": 7.19, "electron_affinity_eV": 2.02, "ionisation_energy_hse06_eV": 7.94, "electron_affinity_hse06_eV": 1.66, "gap_at_face_eV": 4.81, "empty_surface_states_below_conduction_bottom_eV": 0.35, "tensile_surface_stress_averaged_over_directions_N_per_m": -0.4, "outer_atoms_move_out_from_slab_middle_A": {"O": {"least": -0.27, "greatest": 0.03}}, "moment_within_spheres_of_topmost_atoms_μB": {"Mn": 4.16}, "their_moment_within_spheres_in_the_crystal_μB": {"Mn": 4.33}}, "structure": {"cell": {"a": 4.851, "c": 21.482}, "sites": [["Sr", "3a", 0, 0, 0], ["Mn", "3b", 0, 0, 0.5], ["S", "6c", 0, 0, 0.2498], ["O", "6c", 0, 0, 0.3188], ["O", "18f", 0.0045, 0.2923, 0.7716]], "relaxed_in": "r²SCAN+U (U = 1.7 eV on Mn)", "starting_structure": "a calculated one from the Alexandria database", "slab": {"atoms": 120, "thickness_A": 20.6, "surface_cell": {"a": 7.69, "b": 9.7, "gamma": 71.6}}}, "ground_state": {"method": "r²SCAN+U", "program": "dft", "energy_above_hull_meV_per_atom": 23, "magnetic_order": "ferromagnetic", "kind_of_order_is_decided_in_this_method": false}, "notes_on_the_results": {"notes": ["Relaxing moves O atoms by up to 1.1 Å, so the values are of a face that has rearranged, and may no longer end as it was cut.", "The remaining notes are on the crystal's structure and ground state.", "The magnetic order is undecided, since the lowest states are too close to rank with confidence.", "The gap depends on the order: in r²SCAN+U and on the same k-points, another state, with opposed spins and no net moment, has a gap that is 0.19 eV wider."]}, "run_times": {"this_property": ["The learned potential PET-OMat, first guess at the structure, which DFT may not use (12 atoms): 7 s on 4 vCPUs (AMD EPYC).", "The learned potential PET-OMat, screening and relaxations of candidate slabs, 3 runs (at most 96 atoms): from 2.7 min (1 face) to 9.8 min (14 faces) on 16 vCPUs (AMD EPYC), summing to 15 min.", "r²SCAN+U relaxation in a fixed cell, 6 runs (spin-polarised, cell with vacuum): from 64 s (48 atoms, 8 k-points, 6 steps) to 3.7 min (144 atoms, 4 k-points, 9 steps) on 16 vCPUs (AMD EPYC), summing to 12 min.", "r²SCAN+U single point, 10 runs (spin-polarised): from 12 s (24 atoms, 54 k-points) to 3.8 min (144 atoms, 6 k-points, cell with vacuum) on 16 vCPUs (AMD EPYC), summing to 12 min.", "r²SCAN+U single point (12 atoms, 120 k-points, spin-polarised): 26 s on 4 vCPUs (AMD EPYC).", "r²SCAN+U single point with band energies, 3 runs (spin-polarised, cell with vacuum): from 2.3 min (72 atoms, 15 k-points, bands at 22 k-points) to 6.7 min (144 atoms, 6 k-points, bands at 17 k-points) on 16 vCPUs (AMD EPYC), summing to 14 min.", "r²SCAN+U single point with band energies, 2 runs (12 atoms, bands at 1 k-point, spin-polarised): 7 s (49 k-points) and 8 s (32 k-points) on 4 vCPUs (AMD EPYC).", "HSE06 single point (12 atoms, 32 k-points, spin-polarised): 16 s on 16 vCPUs (AMD EPYC).", "HSE06 single point, 2 runs (spin-polarised, cell with vacuum): 2.5 min (48 atoms, 6 k-points) and 3.1 min (72 atoms, 4 k-points) on 16 vCPUs (AMD EPYC).", "Together these used 16 vCPU-hours.", "These runs were for 3 cuts of its faces together."]}}